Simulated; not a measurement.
{"series": "Selective deposition: BCl₃ [boron trichloride], with no inhibitor, on two surfaces. The first is each member in turn, and the second is amorphous SiO₂ with 4.1 OH per nm²", "what_changes": "the first surface", "about": "These values are gathered from the members' own records, and the series may have further members that aren't given here. A pair of members is compared in the methods that have both. The methods disagree on it if two put it in opposite orders, each by more than any stated margin, and it's otherwise too close to tell if one is within that margin. Signs are counted likewise. A percentage is null where the mean size is within the margin. Agreement between methods doesn't show that they're right.", "quantities": [{"quantity": "log₁₀ of the precursor's uptake on the first surface over that on the second, at 250 °C", "methods_and_checks": ["Plane-wave PAW DFT, on periodic slabs. Learned potentials quenched any glass and proposed the poses and paths, and r²SCAN+rVV10 refined the lowest, so it gives the structures, bond lengths and charges. The other functionals' energies are single points on those structures, with hybrids only where the slab has a gap. A lower pose or path may exist, and only a few sorts of first reaction were searched. Rates are by transition-state theory, with the precursor at 10 Pa, and some vibrations only estimated. They can't exceed the collisions, so methods that reach that limit agree whatever their barriers. The precursor's uptake is how often an empty site gains it for at least a second. Where the bound molecule stays that long, every collision is assumed to count, less any that a calculated saddle before that state turns back. Otherwise it's the collisions times the chance of its likeliest reaction that leaves its central atom there. It has a range where a product can fall back or carry that atom off, or where the whole molecule, if it ignored its neighbours, would fill most sites but leaves within a second, as the further step that uses that state up takes a second or no time. Where r²SCAN+rVV10 has a by-product leave within that second, its calculated exit is the further step, and gives no range. A method that gives a member such a range has no value for it, so the tallies leave it out, and can overstate the agreement. An H that splits off on a metal is assumed not to return. rev-vdW-DF2 and optB88-vdW are close kin, so their agreement shows little. A star marks what is bound to the surface, and ·H a molecule or ligand that has taken up a hydrogen. This method's transition states missed our check against measurements: r²SCAN+rVV10 put 18 of 19, mostly of small molecules on silicon and metals, lower against the gas than experiments do, and was off by 0.38 eV on average (76% of their mean size, or 3.7 decades in a rate at 250 °C), and rev-vdW-DF2 by 0.30 eV (59%). A second check judged r²SCAN+rVV10's mean errors by pass marks that we fixed beforehand. Its measurements are mostly of small molecules, and its desorptions mostly of weakly bound ones, near 200 K. The 55 free-energy barriers to desorption from metals were 22% off, mostly too high, which passes, but is no better than guessing one value for all (rev-vdW-DF2 was 30% off, mostly too low, and misses). Without Au and Ag r²SCAN+rVV10's error is 32%, which would miss. The 31 on bare oxides and graphite were 18% off, which passes (rev-vdW-DF2 was 29% off, and misses). The 20 prefactors of desorption were 1.5 decades off, mostly too high, which only just passes, but is no better than guessing one value for all. The 16 free-energy barriers to a first reaction on metals were 26% off, mostly too low, which misses (rev-vdW-DF2 was 26% off, mostly too low, and misses). The 14 free-energy barriers to a layer's decomposition on metals were 51% off, mostly too high, which misses, and is no better than guessing one value for all (rev-vdW-DF2 was 50% off, and misses). The worst was four times too high, in a perfect layer that left its fragments no free site, and 3 more layers gave no value. The 10 chances that a precursor reacts at a collision were 4.2 decades off, too high in 8, which misses, and is no better than guessing one value for all (rev-vdW-DF2 was 4.0 decades off, too high in 8, and misses). About half of those references are our estimates from the dose that saturates a face, whereas the calculation is for its best site. The 12 chances that H₂ or CH₄ reacts at a collision with a metal were 1.6 decades off, too high in 12, which passes (rev-vdW-DF2 was 1.0 decades off, too high in 10, and passes). The 43 full layers' densities were 27% off, which misses. On metals the outcome was right for 42 of 43 molecules that react on heating, and 18 of 27 that leave whole, which misses. Another 5 of its slowest cases hadn't ended. No rate was checked for a precursor of Mo, Ru or Hf, on a native oxide, or for any precursor on a layer. Such calculations failed our test of whether they predict a measured selectivity. A kinetic rule, which we fixed beforehand, turned their energies into a call of growth on one surface, on the other, or with no selectivity. It was right for 22 of 50 published cases (44%), where always saying “no selectivity” is right for 25. Of the 25 selective cases it got 6 and had 3 backwards, and it called 9 of the other 25 selective. Where all the functionals agreed it was right for 19 of 38. On 24 further cases it got 11, as does that same guess. This tests the slabs, the energies and that rule together, and says nothing of any one energy's accuracy. The simpler comparisons of rates that are given here weren't tested themselves, and neither they nor the methods' agreement should be read as a forecast of whether or where a film grows. Each surface is one small, ideal patch, which is taken to stay as it is. A rate is that of the most reactive site that was found, however scarce, so a face with few such sites can seem as reactive as one with many. Steps, grain boundaries, dirt, later reactions, the precursor's decomposition in the gas and the growth of nuclei are left out, so a ratio of first steps' rates isn't a film's selectivity."], "members": [{"member": "Ge(100)-(2×1), with one H on each dimer atom", "note": "By r²SCAN+rVV10, on H-terminated Ge the precursor is taken up by reacting (Ge–H* + BCl₃ → Ge–BCl₂* + HCl), at under 10^-10 s⁻¹, or at about 10^-2 s⁻¹ if the product of another path (Ge–H* + BCl₃ → Ge–Cl* + BHCl₂), which can fall back or desorb, is used up at once. On H-terminated Ge every H is taken to stay, but some may leave as H₂ at this temperature, and the uptake at the freed atoms, which is left out, could be far faster and so overturn any lead of the other face's. On H-terminated Ge the precursor also reacts and leaves again (Ge–H* + BCl₃ → Ge–Cl* + BHCl₂), at about 10^-2 s⁻¹, which doesn't deposit its central atom but changes the face. On SiO₂ the precursor is taken up by reacting (O–H* + BCl₃ → O–BCl₂* + HCl), at about 10^4 s⁻¹. Its calculated uptake is at least tenfold faster on SiO₂ by all 5 methods. Our H-terminated Ge(100) is taken to keep all its H, but a dimer's loss of H₂ costs only 1.3 eV on average in r²SCAN+rVV10. So a hot face has some bare dimers, whose reactions are left out, and can outweigh those that are given."}, {"member": "Si(100)-(2×1), with one Cl on each dimer atom", "note": "By r²SCAN+rVV10, on Cl-terminated Si the precursor is taken up by reacting (BCl₃ → BCl₂* + Cl*, opening one of the face's Si–Si bonds), at under 10^-10 s⁻¹. On SiO₂ the precursor is taken up by reacting (O–H* + BCl₃ → O–BCl₂* + HCl), at about 10^4 s⁻¹. Its calculated uptake is at least tenfold faster on SiO₂ by all 4 methods."}, {"member": "Si(100)-(2×1), with one H on each dimer atom", "note": "By r²SCAN+rVV10, on H-terminated Si the precursor is taken up by reacting (BCl₃ → BCl₂* + Cl*), at under 10^-10 s⁻¹, or at about 10^-4 s⁻¹ if the product of another path (Si–H* + BCl₃ → Si–Cl* + BHCl₂), which can fall back or desorb, is used up at once. On SiO₂ the precursor is taken up by reacting (O–H* + BCl₃ → O–BCl₂* + HCl), at about 10^4 s⁻¹. Its calculated uptake is at least tenfold faster on SiO₂ by all 5 methods. Its reaction on H-terminated Si has these doubts. Its reaction energy is that of a lower form of the product, to which no way was calculated. Our H-terminated Si(100) is taken to keep all its H, but a dimer's loss of H₂ costs only 2.2 eV on average in r²SCAN+rVV10. So a hot face has some bare dimers, whose reactions are left out, and can outweigh those that are given."}, {"member": "Si(110), with one H on each top Si atom", "note": "By r²SCAN+rVV10, on H-terminated Si(110) the precursor is taken up by reacting (Si–H* + BCl₃ → Si–BCl₂* + HCl), at under 10^-10 s⁻¹, or at about 10^-8 s⁻¹ if the product of another path (Si–H* + BCl₃ → Si–Cl* + BHCl₂), which can fall back or desorb, is used up at once. On SiO₂ the precursor is taken up by reacting (O–H* + BCl₃ → O–BCl₂* + HCl), at about 10^4 s⁻¹. Its calculated uptake is at least tenfold faster on SiO₂ by all 5 methods."}, {"member": "Si₀.₅Ge₀.₅(100)-(2×1), with one Cl on each dimer atom", "note": "By r²SCAN+rVV10, on Cl-terminated SiGe the precursor is taken up by reacting (BCl₃ → BCl₂* + Cl*, with further changes of bonds, opening one of the face's Si–Ge bonds), at under 10^-10 s⁻¹. On SiO₂ the precursor is taken up by reacting (O–H* + BCl₃ → O–BCl₂* + HCl), at about 10^4 s⁻¹. Its calculated uptake is at least tenfold faster on SiO₂ by all 5 methods. Its reaction on Cl-terminated SiGe has these doubts. Bonds other than its own changed too, and the energies include that."}, {"member": "Si₀.₅Ge₀.₅(100)-(2×1), with one H on each dimer atom", "note": "By r²SCAN+rVV10, on H-terminated SiGe the precursor soon desorbs, and has no reaction, as far as our few DFT runs show, that leaves its central atom there. On H-terminated SiGe every H is taken to stay, but some may leave as H₂ at this temperature, and the uptake at the freed atoms, which is left out, could be far faster and so overturn any lead of the other face's. On H-terminated SiGe the precursor also reacts and leaves again (Ge–H* + BCl₃ → Ge–Cl* + BHCl₂), at about 10^-3 s⁻¹, which doesn't deposit its central atom but changes the face. On H-terminated SiGe the precursor also reacts and leaves again (Si–H* + BCl₃ → Si–Cl* + BHCl₂), at about 10^-4 s⁻¹, which doesn't deposit its central atom but changes the face. On SiO₂ the precursor is taken up by reacting (O–H* + BCl₃ → O–BCl₂* + HCl), at about 10^4 s⁻¹. Our H-terminated SiGe(100) is taken to keep all its H, but a dimer's loss of H₂ costs only 1.7 eV on average in r²SCAN+rVV10. So a hot face has some bare dimers, whose reactions are left out, and can outweigh those that are given."}, {"member": "bare Ge(100), with buckled dimers (p(2×2))", "note": "By r²SCAN+rVV10, on bare Ge the precursor is taken up by reacting (BCl₃ → BCl₂* + Cl* (one of its paths)), at about 10^2 s⁻¹, or at about 10^4 s⁻¹ if the product of another path (BCl₃ → BCl₂* + Cl* (one of its paths)), which can fall back, is used up at once. On bare Ge that reaction may have an easier way than the one that is given, so the rate may be too low. On SiO₂ the precursor is taken up by reacting (O–H* + BCl₃ → O–BCl₂* + HCl), at about 10^4 s⁻¹. Its calculated uptake is left undecided between the two by all 4 methods. It's over 1 s⁻¹ on both by r²SCAN+rVV10 and HSE06-D3(BJ). Its binding on bare Ge has these doubts. The bound molecule has a bond far longer than in the gas (B–Cl, by 25%), so it's only loosely called whole. Scissions were searched for within a row of dimers. One across the trough between two rows is given only if a pose fell that way, and its top might be lower, as one molecule's was by 0.25 eV. Its reaction on bare Ge has these doubts. Another proposed path, which might be lower, came to nothing in DFT. Its saddle is very loose, or another motion's."}, {"member": "bare Si(100), with buckled dimers (p(2×2))", "note": "By r²SCAN+rVV10, on bare Si the precursor is taken up by reacting (BCl₃ → BCl₂* + Cl*), at about 10^4 s⁻¹. On bare Si DFT didn't search for a barrier on the way to that path's start, so the rate may be too high. On SiO₂ the precursor is taken up by reacting (O–H* + BCl₃ → O–BCl₂* + HCl), at about 10^4 s⁻¹. Its calculated uptake is within tenfold on the two by all 4 methods. It's over 1 s⁻¹ on both by all 4 methods.", "r²SCAN+rVV10": 0.1, "rev-vdW-DF2": 0.6, "optB88-vdW": 0.2, "HSE06-D3(BJ)": 0.2}, {"member": "bare Si₀.₅Ge₀.₅(100), with buckled dimers (p(2×2))", "note": "By r²SCAN+rVV10, on bare SiGe the precursor is taken up by reacting (BCl₃ → BCl₂* + Cl*), at about 10^4 s⁻¹. On bare SiGe DFT didn't search for a barrier on the way to that path's start, so the rate may be too high. On SiO₂ the precursor is taken up by reacting (O–H* + BCl₃ → O–BCl₂* + HCl), at about 10^4 s⁻¹. Its calculated uptake is within tenfold on the two by all 4 methods. It's over 1 s⁻¹ on both by all 4 methods.", "r²SCAN+rVV10": 0.1, "optB88-vdW": -0.2, "HSE06-D3(BJ)": 0.2}], "agreement": {"margin": 1.0, "all methods": {"on_each_member's_sign": {"agree": 0, "disagree": 0, "too_close_to_tell": 2}, "on_each_pair's_order": {"agree": 0, "disagree": 0, "too_close_to_tell": 1}}, "optB88-vdW against r²SCAN+rVV10": {"on_each_member's_sign": {"agree": 0, "disagree": 0, "too_close_to_tell": 2}, "on_each_pair's_order": {"agree": 0, "disagree": 0, "too_close_to_tell": 1}, "mean_difference": -0.1, "mean_absolute_difference_as_percent_of_the_mean_size": null, "mean_absolute_difference_in_changes_between_members_as_percent_of_their_mean_size": null}, "HSE06-D3(BJ) against r²SCAN+rVV10": {"on_each_member's_sign": {"agree": 0, "disagree": 0, "too_close_to_tell": 2}, "on_each_pair's_order": {"agree": 0, "disagree": 0, "too_close_to_tell": 1}, "mean_difference": 0.1, "mean_absolute_difference_as_percent_of_the_mean_size": null, "mean_absolute_difference_in_changes_between_members_as_percent_of_their_mean_size": null}}}, {"quantity": "the precursor's binding energy on the first clean surface less that on the second, in eV, which is negative where the first binds it more strongly", "methods_and_checks": ["Plane-wave PAW DFT, on periodic slabs. Learned potentials quenched any glass and proposed the poses and paths, and r²SCAN+rVV10 refined the lowest, so it gives the structures, bond lengths and charges. The other functionals' energies are single points on those structures, with hybrids only where the slab has a gap. A lower pose or path may exist, and only a few sorts of first reaction were searched. This method's transition states missed our check against measurements: r²SCAN+rVV10 put 18 of 19, mostly of small molecules on silicon and metals, lower against the gas than experiments do, and was off by 0.38 eV on average (76% of their mean size, or 3.7 decades in a rate at 250 °C), and rev-vdW-DF2 by 0.30 eV (59%). A second check judged r²SCAN+rVV10's mean errors by pass marks that we fixed beforehand. Its measurements are mostly of small molecules, and its desorptions mostly of weakly bound ones, near 200 K. The 55 free-energy barriers to desorption from metals were 22% off, mostly too high, which passes, but is no better than guessing one value for all (rev-vdW-DF2 was 30% off, mostly too low, and misses). Without Au and Ag r²SCAN+rVV10's error is 32%, which would miss. The 31 on bare oxides and graphite were 18% off, which passes (rev-vdW-DF2 was 29% off, and misses). The 20 prefactors of desorption were 1.5 decades off, mostly too high, which only just passes, but is no better than guessing one value for all. The 16 free-energy barriers to a first reaction on metals were 26% off, mostly too low, which misses (rev-vdW-DF2 was 26% off, mostly too low, and misses). The 14 free-energy barriers to a layer's decomposition on metals were 51% off, mostly too high, which misses, and is no better than guessing one value for all (rev-vdW-DF2 was 50% off, and misses). The worst was four times too high, in a perfect layer that left its fragments no free site, and 3 more layers gave no value. The 10 chances that a precursor reacts at a collision were 4.2 decades off, too high in 8, which misses, and is no better than guessing one value for all (rev-vdW-DF2 was 4.0 decades off, too high in 8, and misses). About half of those references are our estimates from the dose that saturates a face, whereas the calculation is for its best site. The 12 chances that H₂ or CH₄ reacts at a collision with a metal were 1.6 decades off, too high in 12, which passes (rev-vdW-DF2 was 1.0 decades off, too high in 10, and passes). The 43 full layers' densities were 27% off, which misses. On metals the outcome was right for 42 of 43 molecules that react on heating, and 18 of 27 that leave whole, which misses. Another 5 of its slowest cases hadn't ended. No rate was checked for a precursor of Mo, Ru or Hf, on a native oxide, or for any precursor on a layer. These are calculated steps on ideal slabs, and no forecast of whether or where a film grows, even where the methods agree. A rule that we built on such steps called 22 of 50 published cases of selective deposition rightly (44%), where always saying “no selectivity” gets 25."], "members": [{"member": "Ge(100)-(2×1), with one H on each dimer atom", "note": "Our H-terminated Ge(100) is taken to keep all its H, but a dimer's loss of H₂ costs only 1.3 eV on average in r²SCAN+rVV10. So a hot face has some bare dimers, whose reactions are left out, and can outweigh those that are given.", "r²SCAN+rVV10": 0.55, "rev-vdW-DF2": 0.43, "optB88-vdW": 0.39, "HSE06-D3(BJ)": 0.45, "ωB97M-V": 0.56}, {"member": "Si(100)-(2×1), with one Cl on each dimer atom", "r²SCAN+rVV10": 0.59, "rev-vdW-DF2": 0.48, "optB88-vdW": 0.44, "HSE06-D3(BJ)": 0.58, "ωB97M-V": 0.52}, {"member": "Si(100)-(2×1), with one H on each dimer atom", "note": "Our H-terminated Si(100) is taken to keep all its H, but a dimer's loss of H₂ costs only 2.2 eV on average in r²SCAN+rVV10. So a hot face has some bare dimers, whose reactions are left out, and can outweigh those that are given.", "r²SCAN+rVV10": 0.58, "rev-vdW-DF2": 0.45, "optB88-vdW": 0.42, "HSE06-D3(BJ)": 0.52, "ωB97M-V": 0.48}, {"member": "Si(110), with one H on each top Si atom", "r²SCAN+rVV10": 0.56, "rev-vdW-DF2": 0.43, "optB88-vdW": 0.39, "HSE06-D3(BJ)": 0.51, "ωB97M-V": 0.46}, {"member": "Si₀.₅Ge₀.₅(100)-(2×1), with one Cl on each dimer atom", "r²SCAN+rVV10": 0.58, "rev-vdW-DF2": 0.48, "optB88-vdW": 0.43, "HSE06-D3(BJ)": 0.56, "ωB97M-V": 0.51}, {"member": "Si₀.₅Ge₀.₅(100)-(2×1), with one H on each dimer atom", "note": "Our H-terminated SiGe(100) is taken to keep all its H, but a dimer's loss of H₂ costs only 1.7 eV on average in r²SCAN+rVV10. So a hot face has some bare dimers, whose reactions are left out, and can outweigh those that are given.", "r²SCAN+rVV10": 0.55, "rev-vdW-DF2": 0.44, "optB88-vdW": 0.4, "HSE06-D3(BJ)": 0.48, "ωB97M-V": 0.44}, {"member": "bare Ge(100), with buckled dimers (p(2×2))", "note": "Its binding on bare Ge has these doubts. The bound molecule has a bond far longer than in the gas (B–Cl, by 25%), so it's only loosely called whole. Scissions were searched for within a row of dimers. One across the trough between two rows is given only if a pose fell that way, and its top might be lower, as one molecule's was by 0.25 eV.", "r²SCAN+rVV10": -0.15, "rev-vdW-DF2": -0.08, "optB88-vdW": -0.11, "HSE06-D3(BJ)": -0.2}, {"member": "bare Si(100), with buckled dimers (p(2×2))", "r²SCAN+rVV10": -0.16, "rev-vdW-DF2": -0.28, "optB88-vdW": -0.33, "HSE06-D3(BJ)": -0.29}, {"member": "bare Si₀.₅Ge₀.₅(100), with buckled dimers (p(2×2))", "note": "Its binding on bare SiGe has these doubts. The whole molecule has no bond to the face, but it also reacts there with no barrier, so this binding understates its affinity.", "r²SCAN+rVV10": 0.41, "rev-vdW-DF2": 0.32, "optB88-vdW": 0.28, "HSE06-D3(BJ)": 0.3}], "agreement": {"margin": 0.05, "all methods": {"on_each_member's_sign": {"agree": 9, "disagree": 0}, "on_each_pair's_order": {"agree": 20, "disagree": 2, "too_close_to_tell": 14}}, "rev-vdW-DF2 against r²SCAN+rVV10": {"on_each_member's_sign": {"agree": 9, "disagree": 0}, "on_each_pair's_order": {"agree": 20, "disagree": 0, "too_close_to_tell": 16}, "mean_difference": -0.0933, "mean_absolute_difference_as_percent_of_the_mean_size": 23.7, "mean_absolute_difference_in_changes_between_members_as_percent_of_their_mean_size": 17.5}, "optB88-vdW against r²SCAN+rVV10": {"on_each_member's_sign": {"agree": 9, "disagree": 0}, "on_each_pair's_order": {"agree": 20, "disagree": 0, "too_close_to_tell": 16}, "mean_difference": -0.133, "mean_absolute_difference_as_percent_of_the_mean_size": 31.0, "mean_absolute_difference_in_changes_between_members_as_percent_of_their_mean_size": 17.9}, "HSE06-D3(BJ) against r²SCAN+rVV10": {"on_each_member's_sign": {"agree": 9, "disagree": 0}, "on_each_pair's_order": {"agree": 20, "disagree": 0, "too_close_to_tell": 16}, "mean_difference": -0.0667, "mean_absolute_difference_as_percent_of_the_mean_size": 14.5, "mean_absolute_difference_in_changes_between_members_as_percent_of_their_mean_size": 15.7}, "ωB97M-V against r²SCAN+rVV10": {"on_each_member's_sign": {"agree": 6, "disagree": 0}, "on_each_pair's_order": {"agree": 0, "disagree": 0, "too_close_to_tell": 15}, "mean_difference": -0.0733, "mean_absolute_difference_as_percent_of_the_mean_size": 13.5, "mean_absolute_difference_in_changes_between_members_as_percent_of_their_mean_size": null}}}]}